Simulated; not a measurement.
{"formula": "ZnSO4·7H2O", "space_group": "P2_12_12_1", "property": "relaxed structure and ground state", "method": {"name": "r²SCAN", "program": "VASP 6.6.1", "in_general": "The crystal is relaxed with density functional theory in VASP, a plane-wave PAW code, using r²SCAN, a meta-GGA functional, with spin. DFT starts from a learned potential's guess (PET-MAD or PET-OMat) where that lies near the starting structure, and from the starting structure too where the guess goes far. A few collinear magnetic orders are tried wherever a moment survives, and the relaxation keeps the starting symmetry unless such an order lowers it. All this is at 0 K, for perfectly ordered crystals, without zero-point energy, spin–orbit coupling, a Hubbard U or long-range dispersion forces. VASP gives the energies, forces and stresses, and our own optimiser moves the atoms and the cell, with the stress corrected for the finite cutoff."}, "values": {"volume_Å3_per_atom": 8.79, "density_g_per_cm3": 2.01, "formation_energy_eV_per_atom": -1.174, "cohesive_energy_eV_per_atom": 3.69, "band_gap_eV": 5.56, "least_direct_gap_eV": 5.56, "magnetic_order": "none"}, "structure": {"cell": {"a": 6.714, "b": 11.807, "c": 11.978}, "sites": [["Zn", "4a", 0.0406, 0.0825, 0.3957], ["H", "4a", -0.0115, 0.5175, 0.367], ["H", "4a", 0.019, 0.896, 0.5257], ["H", "4a", 0.0253, 0.6368, 0.888], ["H", "4a", 0.0499, 0.5658, 0.4833], ["H", "4a", 0.1035, 0.2684, 0.2799], ["H", "4a", 0.1296, 0.7661, 0.1969], ["H", "4a", 0.0935, 0.9042, -0.0027], ["H", "4a", 0.2247, 0.5822, 0.9385], ["H", "4a", 0.1657, 0.7791, 0.9661], ["H", "4a", 0.2001, 0.8799, 0.4448], ["H", "4a", 0.189, 0.4204, 0.7238], ["H", "4a", 0.1986, 0.9189, 0.7245], ["H", "4a", 0.2436, 0.5439, 0.6816], ["H", "4a", 0.2534, 0.9542, 0.2468], ["S", "4a", 0.0033, 0.2213, 0.822], ["O", "4a", 0.0005, 0.2439, 0.3328], ["O", "4a", 0.0162, 0.3468, 0.824], ["O", "4a", 0.064, 0.4998, 0.4347], ["O", "4a", 0.0687, 0.1744, 0.9295], ["O", "4a", 0.0713, 0.9189, 0.4533], ["O", "4a", 0.1079, 0.6303, 0.9551], ["O", "4a", 0.1349, 0.1775, 0.7306], ["O", "4a", 0.203, 0.6858, 0.7014], ["O", "4a", 0.1914, 0.0298, 0.2445], ["O", "4a", 0.1915, 0.8597, 0.9549], ["O", "4a", 0.2364, 0.5374, 0.1677]], "relaxed_in": "r²SCAN", "starting_structure": "a measured one from the Crystallography Open Database", "before_relaxation": {"space_group": "P2_12_12_1", "cell": {"a": 6.772, "b": 11.728, "c": 11.973}, "sites": [["Zn", "4a", 0.0399, 0.0777, 0.3939], ["H", "4a", 0.015, 0.518, 0.374], ["H", "4a", 0.026, 0.885, 0.496], ["H", "4a", 0.038, 0.631, 0.903], ["H", "4a", 0.06, 0.568, 0.475], ["H", "4a", 0.085, 0.254, 0.271], ["H", "4a", 0.092, 0.754, 0.193], ["H", "4a", 0.122, 0.904, 0.005], ["H", "4a", 0.176, 0.585, 0.945], ["H", "4a", 0.186, 0.81, 0.965], ["H", "4a", 0.197, 0.871, 0.432], ["H", "4a", 0.21, 0.436, 0.714], ["H", "4a", 0.216, 0.912, 0.724], ["H", "4a", 0.238, 0.542, 0.695], ["H", "4a", 0.246, 0.964, 0.25], ["S", "4a", 0.0092, 0.2266, 0.817], ["O", "4a", 0.0047, 0.2392, 0.3293], ["O", "4a", 0.0171, 0.3511, 0.814], ["O", "4a", 0.0657, 0.5097, 0.4376], ["O", "4a", 0.0737, 0.1851, 0.9247], ["O", "4a", 0.0737, 0.9147, 0.4512], ["O", "4a", 0.1091, 0.627, 0.96], ["O", "4a", 0.1369, 0.1803, 0.7287], ["O", "4a", 0.1924, 0.6886, 0.7047], ["O", "4a", 0.1939, 0.0288, 0.2485], ["O", "4a", 0.2032, 0.8642, 0.964], ["O", "4a", 0.2269, 0.5318, 0.1726]]}}, "measured": ["The calculation began from the structure of COD 9017540 (Anderson et al., Mineralogical Magazine, 2005)."], "notes_on_the_results": {"notes": ["Relaxed ZnSO₄·7H₂O: space group P2_12_12_1, 108 atoms in the primitive cell, 8.79 Å³ per atom, 2.01 g/cm³", "Neighbours: Zn has 6 O at 2.05 to 2.17 Å [ZnO₆ octahedron, angles 86 to 96°]. H1, H2, H3, H4, H6, H9, H11 and H12 have 1 O at 0.97 to 0.98 Å, and face 1 O at 1.76 to 1.91 Å (O–H···O 160 to 173°). H5, H7, H8, H10, H13 and H14 have 1 O at 0.98 to 0.99 Å, and face 1 O at 1.69 to 1.75 Å (O–H···O 170 to 178°). S has 4 O (2 at 1.47, 1 at 1.49 and 1 at 1.50 Å). O1, O5, O6, O9, O10 and O11 have 2 H at 0.97 to 0.99 Å (104 to 109° apart) and 1 Zn at 2.05 to 2.17 Å. O2, O4, O7 and O8 have 1 S at 1.47 to 1.50 Å. O3 has 2 H at 0.98 Å (106° apart).", "The strongest bonds, judged by their lengths, form separate ZnO₆H₁₂, SO₄ and H₂O groups, and the shortest contact between those is H–O at 1.69 Å. Between atoms other than H it is O–O at 2.67 Å.", "DFT ends in this structure both from the starting structure and from a learned potential's guess.", "Formation energy: −1.174 eV per atom, from hcp Zn (space group P6_3/mmc), H₂ molecules, orthorhombic S₈ (space group Fddd) and O₂ molecules.", "Magnetism: no moments survive from a start with parallel spins.", "Band gap (r²SCAN): 5.56 eV, direct, at Γ."]}, "run_times": {"this_calculation": ["The learned potential PET-MAD, first guess at the structure, which DFT may not use (108 atoms): 69 s on 4 vCPUs (Intel Xeon).", "VASP, r²SCAN single point, 2 runs (108 atoms, 8 k-points, spin-polarised, light settings): 25 to 26 min each on 16 vCPUs (AMD EPYC).", "The learned potential PET-OMat, finite-difference Hessian to precondition DFT's relaxation, 4 runs (108 atoms): 52 to 71 s each on 4 vCPUs, summing to 4.1 min.", "VASP, r²SCAN relaxation, 2 runs (108 atoms): 89 min (4 k-points, 16 steps) and 1.8 h (8 k-points, 9 steps) on 16 vCPUs.", "VASP, r²SCAN relaxation (108 atoms, 24 k-points, 3 steps): 42 min on 32 vCPUs (AMD EPYC).", "VASP, r²SCAN relaxation, unconverged (108 atoms, 4 k-points, 26 steps): 3.1 h on 16 vCPUs (AMD EPYC).", "VASP, r²SCAN single point with band energies (108 atoms, 12 k-points, bands at 50 k-points): 66 min on 16 vCPUs (AMD EPYC).", "Together these used 156 vCPU-hours."]}}